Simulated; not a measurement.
{"formula": "Ca2SeBr2", "space_group": "P-3m1", "property": "band gap", "method": {"name": "HSE06, without phonons or spin–orbit coupling, but for the values that name the coupling", "program": "dft", "known_error": "In our tests on crystals other than halides to which it gave 4 to 6 eV, HSE06 missed 14 measured band gaps by 0.4 eV on average, nearly always too narrow, and 28 edges of absorption by as much, either way."}, "notes": ["The change that spin–orbit coupling makes to the gap is from HSE06 made self-consistent with it."], "values": {"band_gap_eV": 4.24, "gap_type": "indirect", "valence_top_at": "Γ", "conduction_bottom_at": "M", "least_direct_gap_eV": 4.9, "least_direct_gap_at": "M", "band_gap_with_spin_orbit_eV": 4.1, "least_direct_gap_with_spin_orbit_eV": 4.85}, "structure": {"cell": {"a": 4.202, "c": 9.659}, "sites": [["Ca", "2d", "1/3", "2/3", 0.1768], ["Se", "1a", 0, 0, 0], ["Br", "2d", "1/3", "2/3", 0.6618]], "relaxed_in": "r²SCAN+rVV10", "starting_structure": "a calculated one from the Alexandria database"}, "ground_state": {"method": "r²SCAN+rVV10", "program": "dft", "energy_above_hull_meV_per_atom": 2, "band_gap_eV": 3.63, "magnetic_order": "none"}, "notes_on_the_results": {"notes": ["The remaining notes are on the crystal's structure and ground state.", "The crystal's relaxation began in space group C2/m with 5 atoms in the primitive cell, and ended within 0.03 Å of the higher symmetry of space group P-3m1."]}, "run_times": {"this_property": ["HSE06 single point with band energies (5 atoms, 42 k-points, bands at 4 k-points): 15 s on 16 vCPUs (Intel Xeon).", "r²SCAN+SOC single point with band energies (5 atoms, 42 k-points, with a search for the band edges over many further k-points): 22 s on 16 vCPUs (Intel Xeon).", "HSE06+SOC single point with band energies (5 atoms, 42 k-points, bands at 1 k-point): 43 s on 16 vCPUs (Intel Xeon).", "r²SCAN single point, 2 runs (5 atoms): 6 s (64 k-points) and 10 s (243 k-points) on 4 vCPUs (Intel Xeon).", "r²SCAN single point with band energies, 2 runs (5 atoms, 64 k-points): 4 s (bands at 17 k-points) and 16 s (bands at 128 k-points) on 4 vCPUs (Intel Xeon).", "Together these used 24 vCPU-minutes."]}}